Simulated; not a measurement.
{"material": "amorphous As₃₀Ge₂₆Te₄₄", "nominal_atomic_percent": {"As": 30.0, "Ge": 26.0, "Te": 44.0}, "how_its_cells_were_made": "A learned potential (a NEP) cooled 6 melts of about 100 atoms (starting temperature 1200 K) at 0.7 K/ps, under 0.3 GPa, and another, PET-MAD, annealed them. VASP, in r²SCAN+rVV10 without spin, then relaxed each glass's atoms and volume at 0 K. The melts were cooled under a load, which was chosen to bring six trial glasses near their measured densities. So fast a quench leaves more disorder than a real glass has, and the composition may really crystallise or unmix.", "cells": 6, "density": {"method": "The volume that VASP's r²SCAN+rVV10 gave after the learned potential's quench.", "known_error": "It was about 4% under the measured density in 32 chalcogenide glasses and films.", "g_per_cm3": 5.2}, "thermal_conductivity": {"method": "Calculated by the harmonic theory of Allen and Feldman, in r²SCAN+rVV10 without spin, by our plane-wave PAW DFT code. That relaxed each cell's atoms again at its volume, to 0.003 eV/Å, and found its force constants by perturbation theory, at 300 eV and Γ. They were interpolated to 4×4×4 wavevectors, with the long-ranged forces of the Born charges. Those forces are left out in cells 2, 4 and 6, and the levels there are smeared by 0.05 eV. A mode's diffusivity sums its couplings to the others by the heat flux, and we gave that sum's delta function a Gaussian's standard deviation of 0.35 meV, which is four spacings of the lower half of the modes. The modes have Bose–Einstein statistics, and the structure is frozen at every temperature. Anharmonicity, the long free paths of sound waves, any electrons' heat and a film's interfaces are left out.", "known_error": "It usually reads low, and it failed its check on changes. For about 35 chalcogenide glasses and films at room temperature, it gave a median of about 0.75 of the measured value, and 0.6 to 1.15 for eight in ten. Most bulk selenides read about 0.7, as did Ge₂Sb₂Te₅, the best-measured film, while one laboratory's films and two Te-rich glasses mostly read high. It followed the changes among bulk Ge–Ga–Se glasses, but among like tellurides it did worse than assuming none. Other temperatures are unchecked, and many such glasses soften or crystallise below 600 K.", "numerical_tests": "In tests on about ten chalcogenide cells, another k-point moved the value at 300 K by up to 4%, and the recommended 500 eV by about 1% at most. Leaving out the Born charges' forces lowered it by 2 to 6%. VASP's force constants, with our own sum, gave 7% more in one cell. Twice the atoms moved GeSe₂'s by −1 ± 3%.", "at_300_k_w_per_m_k": 0.143, "its_standard_error_over_the_cells": 0.002, "by_cell_at_300_k_w_per_m_k": {"1": 0.147, "2": 0.144, "3": 0.146, "4": 0.142, "5": 0.135, "6": 0.142}, "thermal_diffusivity_at_300_k_mm2_per_s": 0.111, "by_temperature_w_per_m_k": {"100 K": 0.132, "150 K": 0.138, "200 K": 0.141, "250 K": 0.142, "300 K": 0.143, "400 K": 0.143, "500 K": 0.144, "600 K": 0.144}, "notes_on_the_results": {"cautions": ["Cell 4: Its response to a field was very uneven, or off by over 10% by the program's estimate, so it was run again without the field."]}}, "minimum_thermal_conductivity": {"method": "Cahill and Pohl's formula, for comparison, with the speeds of sound from Voigt's averages of VASP's r²SCAN+rVV10 elastic constants. For those a learned potential proposed how the ions follow a strain.", "known_error": "It reads high. For about 35 chalcogenides, the value at 300 K was a median 1.3 times the measured one, and 1.1 to 2.1 for eight in ten. Such cells' Young's moduli average about 14% under the measured ones, so the speeds are probably a little low.", "longitudinal_and_transverse_speeds_km_per_s": [2.44, 1.36], "at_300_k_w_per_m_k": 0.29, "at_high_temperature_w_per_m_k": 0.29}, "thermodynamics": {"method": "Our harmonic sums over the same r²SCAN+rVV10 modes of our DFT code, at constant volume.", "known_error": "They weren't checked against measurements. They leave out anharmonicity, expansion, the glass transition and the configurational entropy.", "heat_capacity_j_per_g_k": {"100 K": 0.191, "150 K": 0.221, "200 K": 0.235, "250 K": 0.242, "300 K": 0.246, "400 K": 0.25, "500 K": 0.252, "600 K": 0.253}, "vibrational_entropy_at_300_k_j_per_k_and_mole_of_atoms": 43.7, "zero_point_energy_mev_per_atom": 23.3}, "vibrations": {"method": "Our sums over the same harmonic r²SCAN+rVV10 modes and Allen–Feldman diffusivities of our DFT code, with the cells pooled. A participation ratio is 1 where all atoms share a mode's energy equally.", "known_error": "They weren't checked against measurements. In four cells of various glasses, VASP's wavenumbers agreed within about 5 cm⁻¹ (root mean square). So small a cell describes the lowest band poorly, and overstates a localised mode's participation ratio.", "columns": ["per cent of the modes", "their mean diffusivity in mm²/s", "per cent of the conductivity at 300 K", "their mean participation ratio at Γ", "per cent of the infrared intensity at Γ, by the Born charges of cells 1, 3 and 5"], "by_wavenumber_per_cm": {"0 to 20": [2.2, 0.539, 11.1, 0.31, 1.3], "20 to 40": [9.4, 0.291, 25.5, 0.4, 3.5], "40 to 60": [12.9, 0.2, 24.0, 0.42, 4.7], "60 to 80": [13.3, 0.151, 18.7, 0.45, 6.8], "80 to 100": [10.0, 0.1, 9.2, 0.4, 7.7], "100 to 120": [6.1, 0.056, 3.1, 0.27, 10.6], "120 to 140": [4.8, 0.035, 1.5, 0.17, 9.3], "140 to 160": [5.4, 0.026, 1.3, 0.14, 11.4], "160 to 180": [4.9, 0.019, 0.8, 0.11, 7.4], "180 to 200": [7.5, 0.018, 1.2, 0.12, 10.3], "200 to 220": [8.4, 0.021, 1.5, 0.13, 10.5], "220 to 240": [8.5, 0.022, 1.6, 0.14, 10.3], "240 to 260": [4.9, 0.011, 0.5, 0.09, 5.1], "260 to 280": [1.4, 0.005, 0.1, 0.04, 1.2], "280 to 300": [0.1, 0.0, 0.0, 0.03, 0.0], "300 to 320": [0.1, 0.0, 0.0, 0.03, 0.0]}}, "dielectric_response": {"method": "Perturbation theory in r²SCAN+rVV10 by our DFT code, on one shifted k-point, with the ions' part from the harmonic modes at Γ. One soft mode can dominate that part in a cell, so these are medians over cells 1, 3 and 5.", "known_error": "These weren't checked against measurements, and defect levels in a quenched cell's gap can inflate them. In 99 chalcogenide cells the electronic constant was a median 6% above that of a method in VASP, and the static one 9%. In cells 1, 3 and 5, the program warned that the k-points may be too few for this response.", "electronic_dielectric_constant": 16.7, "static_dielectric_constant": 26.7, "mean_born_charges_e": {"As": 0.17, "Ge": 1.95, "Te": -1.25}}, "run_times": ["r²SCAN+rVV10 relaxation, perturbation theory with a field and Allen–Feldman sums in our DFT code, 4 runs (100 atoms): 1,065 to 1,112 s each on 16 vCPUs (AMD EPYC).", "r²SCAN+rVV10 relaxation, perturbation theory and Allen–Feldman sums in our DFT code, 3 runs (100 atoms): 887 to 1,209 s each on 16 vCPUs (AMD EPYC)."]}